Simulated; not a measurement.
{"material": "amorphous Ga₄₅In₃₀Zn₂₅ oxide", "family": "amorphous oxide semiconductors", "design": {"base": "Ga", "second": "In", "second_percent": 30, "third": "Zn", "third_percent": 25, "fourth": null, "fourth_percent": 0}, "nominal_atomic_percent": {"Ga": 18.95, "In": 12.63, "O": 57.89, "Zn": 10.53}, "method": "The learned potential PET-MAD-S 1.6 cooled 6 melts of about 101 atoms (starting temperature 3100 to 3500 K) at 68 to 77 K/ps, with its pressure corrected to DFT's, to 45% of their starting temperature, and then to 300 K in a few ps. r²SCAN+rVV10 then relaxed each glass's atoms and volume at 0 K. Springs kept the hot anions from pairing. So fast a quench leaves more disorder than a real glass has, and the composition may really crystallise or unmix. VASP then calculated the cells in r²SCAN+rVV10 at one k-point, without spin. A cell counts as relaxed if no force is over 0.15 eV/Å. A learned potential proposes how the ions follow a strain or a field, and directions in which it slides are pinned. That can leave one cell's modulus a fifth too high. The moduli are Voigt's averages, an upper bound. Neighbours are counted within 1.32 times the cation's usual distance to its three nearest anions, and their means are over the cations. The mean bond length averages each kind of bond's median. The formation energy is from the elements' crystals and molecules, whose runs had their own cutoff and k-meshes, with no correction. The electrons' responses are plain r²SCAN's. ε∞ is from our DFT code, by perturbation theory on a 3×3×3 mesh, with the cells as VASP had relaxed them. The ions' part of κ is VASP's, with Born charges from a finite field at one k-point. The spectrum is VASP's, of independent electrons on a 3×3×3 mesh, with the empty bands raised by HSE06's shift. Tauc's line is fitted where α is 30,000 to 200,000 per cm, and no gap is given where it ends well below the cells' lowest transitions. The index is at 633 nm, from our DFT code's ε∞, with that spectrum's dispersion.", "check_against_measurements": {"summary": "Against measurements on dense films and bulk glasses of oxides and oxynitrides, this method's mean error, and its root-mean-square error in a change, were: density 1% low and 5% (45 cases); Young's modulus 18% low and 21% (29 cases); index 1% high and 3% (34 cases); dielectric constant κ 3% low and 37% (76 cases); Tauc gap 13% low and 23% (31 cases, and 1 with no value). Over amorphous materials of all sorts, they were 1% high and 2% for 50 bond lengths, and 1% high and 13% for 53 coordination numbers. No formation energy or thermal conductivity was compared. Those cases had ε∞ from VASP's finite field at one k-point, so the index and κ with our DFT code's ε∞ haven't been compared with measurements.", "properties": {"density": {"bar": "met", "least_change_taken_as_resolved": "12%"}, "Young's modulus": {"bar": "missed, with an error in a change of 21% (23% among films), against a bar of 11% and 64% for predicting no change", "least_change_taken_as_resolved": "26%"}, "refractive index": {"bar": "missed, with an error in a change of 4.1% among films, against a bar of 3.5% and 19% for predicting no change", "least_change_taken_as_resolved": "7%"}, "dielectric constant κ": {"bar": "missed, with an error in a change of 37% (45% among films), against a bar of 15% and 90% for predicting no change", "least_change_taken_as_resolved": "57%"}, "mean bond length": {"bar": "missed, with an error in a change of 2.7% among films, against a bar of 2% and 22% for predicting no change", "least_change_taken_as_resolved": "4%"}, "mean coordination number": {"bar": "missed, with an error in a change of 13% (15% among films), against a bar of 10% and 69% for predicting no change", "least_change_taken_as_resolved": "17%"}}}, "density_g_per_cm3": {"mean": 5.891, "standard_error": 0.038, "cells": 6}, "youngs_modulus_gpa": {"mean": 107.206, "standard_error": 2.145, "cells": 6}, "refractive_index": {"mean": 2.045, "standard_error": 0.006, "cells": 4}, "static_dielectric_constant": {"mean": 13.501, "standard_error": 0.568, "cells": 4}, "mean_coordination": {"mean": 4.828, "standard_error": 0.047, "cells": 6}, "mean_bond_length_angstrom": {"mean": 2.004, "standard_error": 0.003, "cells": 6}, "formation_energy_ev_per_atom": {"mean": -1.839, "standard_error": 0.003, "cells": 6}, "reuss_lower_bound_on_youngs_modulus_gpa": 90.702, "neighbours": {"Ga": {"O": {"number": 4.591, "median_distance_angstrom": 1.888}}, "In": {"O": {"number": 5.558, "median_distance_angstrom": 2.152}}, "O": {"Ga": {"number": 1.5, "median_distance_angstrom": 1.888}, "In": {"number": 1.216, "median_distance_angstrom": 2.152}, "Zn": {"number": 0.795, "median_distance_angstrom": 1.995}}, "Zn": {"O": {"number": 4.375, "median_distance_angstrom": 1.995}}}, "notes_on_the_results": {"remarks": ["HSE06's highest filled and lowest empty levels at Γ, which may be a defect's, lie 2.83, 2.78, 2.83, 2.62 eV apart in the cells. It puts the six levels on each side of the gap 1.20 eV further apart, on average, than r²SCAN does.", "No Tauc gap is given, since the fitted line ends below the cells' lowest transitions.", "The cells' own indices are 2.028, 2.042, 2.056, 2.054, and those cells' mean density is 5.854 g/cm³."]}, "run_times": ["r²SCAN response to a field in our DFT code, 4 runs (100 to 102 atoms): 26 to 31 s each on one H100."]}